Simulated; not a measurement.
{"formula": "HfNiC", "space_group": "P-62m", "property": "band gap", "method": {"name": "HSE06, without phonons or spin–orbit coupling, but for the values that name the coupling", "program": "dft", "known_error": "In our tests HSE06 closed several narrow gaps, of up to 0.3 eV, and an optical one of 0.75 eV. A zero can also be false where the real crystal has a lower symmetry."}, "structure": {"cell": {"a": 5.928, "c": 3.287}, "sites": [["Hf", "3f", 0.4015, 0, 0], ["Ni", "3g", 0.748, 0, 0.5], ["C", "1a", 0, 0, 0], ["C", "2d", "1/3", "2/3", 0.5]], "relaxed_in": "r²SCAN", "starting_structure": "a guess, made by putting other elements into a known structure and scaling its cell"}, "values": {"band_gap_eV": 0.0, "band_gap_with_spin_orbit_eV": 0.0}, "ground_state": {"method": "r²SCAN", "program": "dft", "energy_above_hull_meV_per_atom": 362, "band_gap_eV": 0.0, "band_gap_with_spin_orbit_eV": 0.0, "magnetic_order": "none"}, "notes_on_the_results": {"notes": ["The valence and conduction bands overlap, by at least 0.67 eV.", "When HSE06 is made self-consistent with spin–orbit coupling, any gap is still under 0.05 eV."]}, "run_times": {"this_property": ["HSE06 single point with band energies (9 atoms, 200 k-points, bands at 6 k-points): 41 s on 16 vCPUs (AMD EPYC).", "HSE06+SOC single point with band energies (9 atoms, 200 k-points, bands at 3 k-points): 4.3 min on 32 vCPUs (AMD EPYC).", "Together these used 2.5 vCPU-hours."]}}